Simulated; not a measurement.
{"formula": "LiCe4Ge4", "space_group": "Pnma", "property": "orbital make-up of the electronic states", "method": {"name": "r²SCAN, with Löwdin's projections of the states", "program": "our DFT code", "known_error": "In our tests on 61 crystals, our DFT code and VASP agreed within 0.05 eV on a centre and 1 point on a share nine times in ten, but another choice of orbitals often changes a share by 10 to 60% of itself, and typically moves a centre by 0.1 eV, or by 0.3 for an early metal's d and 0.7 for a metal's p."}, "notes": ["Our DFT code projects the states on free atoms' orbitals, made orthogonal by Löwdin's method, and our own script averages over energy, so counts and shares are approximate.", "A shell's centre is the mean energy of the middle 80% of its filled states, over all its element's atoms, and its marks are the means around their 10% and 90% points. Its count includes its share of the bonds, so a formally empty shell has one too.", "Energies are from the Fermi level, and states are counted down to −12 eV, or −17 for Ce 5d, Ge 4s and Ge 4p. A shell may have gaps between its marks, so its centre is a mean and needn't be a level. Weight in a distant band can pull a mark far out, and the centre too.", "Densities of states are of both spins, and are converged to about 5%, except beside narrow peaks and in dips. Those at the Fermi level are averaged over about 0.1 eV, so beside a steep edge they take in its tail.", "The rest of the states lies in shells that aren't named, such as most elements' outer s, or in no orbital, as between the atoms. Most metals' empty p shells aren't projected on, so their neighbours' counts and shares take in part of that weight.", "The d shell of Ce is wide enough to take in part of the neighbours' states, so its weight in the filled states and at the Fermi level can be too high.", "These states are calculated without spin–orbit coupling, which would split Ce 4f.", "The remaining notes are on the crystal's structure and ground state.", "r²SCAN leaves the 4f electron of trivalent Ce at the Fermi level, which can make an insulator a metal. A partly filled 4f shell has several states in r²SCAN, and a calculation can end in one that is up to 0.1 eV per atom above the lowest.", "r²SCAN can give a metal moments that are too large, or that the real one lacks, and can choose the wrong order."], "values": {"filled_shells": {"Ce 5d": {"electrons_per_atom": 2.1, "centre_eV": -2.12, "lower_mark_eV": -6.9, "upper_mark_eV": -0.6}, "Ce 4f": {"electrons_per_atom": 1.1, "centre_eV": -0.45, "lower_mark_eV": -1.4, "upper_mark_eV": -0.2}, "Ge 4s": {"electrons_per_atom": 1.4, "centre_eV": -8.11, "lower_mark_eV": -9.5, "upper_mark_eV": -6.2}, "Ge 4p": {"electrons_per_atom": 2.9, "centre_eV": -2.0, "lower_mark_eV": -3.9, "upper_mark_eV": -0.9}}, "states_at_the_fermi_level_per_eV_per_atom": 0.4, "mean_states_per_eV_per_atom_in_ranges_from_the_fermi_level": {"−1.5 to 0 eV": 0.85, "−0.3 to 0 eV": 0.59, "0 to 0.3 eV": 0.62, "0 to 1.5 eV": 2.73}, "shares_at_the_fermi_level_percent": {"Ce 5d": 47, "Ce 4f": 39, "Ge 4p": 9, "the rest": 4}, "states_at_the_fermi_level_per_eV_per_atom_of_its_element": {"Ce 5d": 0.43, "Ce 4f": 0.36, "Ge 4s": 0.004, "Ge 4p": 0.082}}, "structure": {"cell": {"a": 7.493, "b": 15.227, "c": 8.086}, "sites": [["Li", "4c", 0.1653, 0.25, 0.0369], ["Ce", "8d", 0.021, 0.5998, 0.6877], ["Ce", "8d", 0.173, 0.6285, 0.1824], ["Ge", "4c", 0.019, 0.25, 0.5755], ["Ge", "4c", 0.2752, 0.25, 0.3701], ["Ge", "8d", 0.1576, 0.0353, 0.972]], "relaxed_in": "r²SCAN", "starting_structure": "a calculated one from the Materials Project"}, "ground_state": {"method": "r²SCAN", "program": "our DFT code", "energy_above_hull_meV_per_atom": 0, "magnetic_order": "ferromagnetic"}, "notes_on_the_results": {"notes": ["Within 1.5 eV of the Fermi level the density of states, per eV and atom and averaged over about 0.1 eV, is highest (7.32) at the upper end of that range. Within 1.5 eV of the Fermi level it is lowest (0.38) at −0.05 eV."]}, "run_times": {"this_property": ["Our DFT code, r²SCAN single point with density of states, with its SCF unconverged (36 atoms, 75 k-points, 360-point k-mesh for the density of states, spin-polarised): 13 min on 16 vCPUs (Intel Xeon).", "Our DFT code, r²SCAN single point with density of states (36 atoms, 75 k-points, 360-point k-mesh for the density of states, spin-polarised): 48 min on 32 vCPUs (Intel Xeon).", "Together these used 29 vCPU-hours."]}}